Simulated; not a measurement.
{"formula": "CuSeO4", "space_group": "P2_1/m", "property": "Bader charges", "method": {"name": "r²SCAN, with Bader's analysis of the density", "program": "our DFT code", "known_error": "In our tests on over 100 crystals, our DFT code's and VASP's mean charges of an element differed by 0.01 e in the median, and by about 0.3 e at most, in perchlorates, where our DFT code's match a calculation with all the electrons."}, "notes": ["A Bader charge is not an oxidation state: in a salt it's usually smaller, and in an alloy it also counts how the atoms share the space.", "Our own script averages the atoms' charges, and gives any maximum of the density on a bond between two like atoms of a non-metal or metalloid to those atoms.", "The remaining notes are on the crystal's structure and ground state.", "r²SCAN binds monovalent Cu in oxides too weakly against divalent Cu and the metal, by about 0.1 eV for each Cu atom in our test against measurement. So it makes Cu₂O unstable against CuO and Cu, though the real one is stable.", "r²SCAN can choose the wrong magnetic order, or give one to a crystal that really has none."], "caution": "The crystal's structure or ground state is in some doubt; see the notes after the results.", "structure": {"cell": {"a": 4.706, "b": 6.535, "c": 5.088, "beta": 110.8}, "sites": [["Cu", "2a", 0, 0, 0], ["Se", "2e", 0.3611, 0.25, 0.6696], ["O", "2e", 0.2841, 0.25, 0.331], ["O", "2e", 0.7467, 0.25, 0.8303], ["O", "4f", 0.2374, 0.0383, 0.7662]], "relaxed_in": "r²SCAN", "starting_structure": "a calculated one from the Materials Project"}, "values": {"mean_charges_e": {"Cu": 1.33, "Se": 2.96, "O": -1.07}, "mean_basin_volumes_Å3": {"Cu": 9.2, "Se": 8.4, "O": 13.9}}, "ground_state": {"method": "r²SCAN", "program": "our DFT code", "energy_above_hull_meV_per_atom": 13, "magnetic_order": "antiferromagnetic"}, "notes_on_the_results": {"notes": ["The remaining notes are on the crystal's structure and ground state.", "The crystal's relaxation began in space group Cmcm with 12 atoms in the primitive cell, and didn't keep that symmetry.", "The crystal lies 13 meV per atom above another structure of this formula, one from the Materials Project in space group Pnma.", "Without a U, the gap in r²SCAN of a compound with moments on an open d shell can be several times too narrow."]}, "run_times": {"this_property": ["Our DFT code, r²SCAN single point with Bader charges (24 atoms, 400 k-points, spin-polarised): 70 s on 16 vCPUs (AMD EPYC)."]}}